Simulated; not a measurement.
{"formula": "ScRhCuSi2", "space_group": "I-4m2", "property": "relaxed structure and formation energy", "method": {"name": "r²SCAN", "program": "dft", "known_error": "On alloys and other crystals with few anions or none in our tests, it missed measured formation enthalpies by 0.05 eV per atom and volumes by 1.5% on average. Its competing phases and elements may have used any of our builds. Put on one zero, their energies agreed within 0.13 meV per atom in nine of ten, but about one magnetic run in fifty ended in another state."}, "notes": ["A learned potential took the relaxation's first steps, and DFT finished it. No distortion of lower symmetry was looked for, except any that an order of spins or orbitals brings, so the crystal may be unstable against one.", "The hull is built from a list of measured and predicted phases of these elements, in the same method. Most of those were relaxed by a learned potential and then loosely by DFT, which in a few left the potential's cell as it was.", "In our tests the cohesive energies of 22 transition metals missed by 0.4 eV per atom on average, and a compound carries its elements' errors in proportion.", "The states at the Fermi level are averaged over about 0.1 eV.", "The formation energy is relative to hcp Sc (ferromagnetic in r²SCAN, unlike the real metal; the moments lower that metal by about 40 meV per Sc atom), fcc Rh, fcc Cu and diamond Si.", "Our list of phases has no other structure of this formula, so none was compared."], "values": {"formation_energy_eV_per_atom": -0.761, "energy_above_hull_meV_per_atom": 46, "cohesive_energy_eV_per_atom": 5.3, "band_gap_eV": 0.0, "states_at_fermi_level_per_eV_per_atom": 0.6, "unenhanced_sommerfeld_coefficient_mJ_per_K2_per_mol_of_atoms": 1.43, "density_g_per_cm3": 5.94, "volume_Å3_per_atom": 14.95, "magnetic_order": "none", "dimensions_of_bonding": 3, "is_polar": false, "nearest_neighbours_Å": {"Si–Si": 2.29, "Cu–Si": 2.36, "Rh–Si": 2.36, "Sc–Si": 2.96}, "neighbours": {"Sc": "8 Si at 2.96 Å, 4 Rh at 3.16 Å and 4 Cu at 3.16 Å", "Rh": "4 Si at 2.36 Å, 4 Cu at 2.73 Å and 4 Sc at 3.16 Å [distorted cuboctahedron]", "Cu": "4 Si at 2.36 Å, 4 Rh at 2.73 Å and 4 Sc at 3.16 Å [distorted cuboctahedron]", "Si": "1 Si at 2.29 Å, 2 Rh at 2.36 Å, 2 Cu at 2.36 Å and 4 Sc at 2.96 Å"}, "shortest_distances_of_other_pairs_Å": {"Sc–Sc": 3.86, "Rh–Rh": 3.86, "Cu–Cu": 3.86}, "lowest_mixture_of_other_formulas": [{"formula": "ScCu2Si2", "space_group": "I4/mmm", "share_of_atoms": 0.5, "formation_energy_eV_per_atom": -0.527, "structure_is_from": "the Materials Project"}, {"formula": "ScRh2Si2", "space_group": "I4/mmm", "share_of_atoms": 0.5, "formation_energy_eV_per_atom": -1.088, "structure_is_by_analogy": true}], "energy_above_that_mixture_meV_per_atom": 46}, "structure": {"cell": {"a": 3.864, "c": 10.012}, "sites": [["Sc", "2a", 0, 0, 0], ["Rh", "2c", 0, 0.5, 0.25], ["Cu", "2d", 0, 0.5, 0.75], ["Si", "4e", 0, 0, 0.3858]], "relaxed_in": "r²SCAN", "before_relaxation": {"source": "a calculated one from the Open Quantum Materials Database", "space_group": "I-4m2", "cell": {"a": 3.882, "c": 10.066}, "sites": [["Sc", "2a", 0, 0, 0], ["Rh", "2c", 0, 0.5, 0.25], ["Cu", "2d", 0, 0.5, 0.75], ["Si", "4e", 0, 0, 0.3867]]}}, "notes_on_the_results": {"notes": ["No lower state came from starting with parallel or opposed spins."]}, "run_times": {"relaxation_and_ground_state": ["The learned potential PET-MAD, first guess at the structure, which DFT may not use (5 atoms): 11 s on 4 vCPUs (AMD EPYC).", "r²SCAN single point, 9 runs: from 7 s (5 atoms, 512 k-points, light settings) to 31 s (10 atoms, 256 k-points, spin-polarised, light settings) on 4 vCPUs (AMD EPYC), summing to 2.2 min.", "r²SCAN single point (10 atoms, 288 k-points, spin-polarised, light settings): 12 s on 16 vCPUs (AMD EPYC).", "r²SCAN relaxation, 2 runs (5 atoms): 19 s (512 k-points, 6 steps) and 21 s (1,200 k-points, 5 steps) on 4 vCPUs (AMD EPYC).", "r²SCAN single point with band energies (5 atoms, 576 k-points, bands at 284 k-points): 19 s on 4 vCPUs (AMD EPYC).", "Together these used 17 vCPU-minutes."]}}